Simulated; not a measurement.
{"formula": "Ca4RhIn", "space_group": "C2/c", "property": "plasma frequency and Fermi velocity", "method": {"name": "r²SCAN", "program": "The DFT code and BoltzTraP2 26.3.1", "known_error": "In our tests on 28 metals, its plasma frequencies missed the measured ones by 13% in the median and were mostly too high, most of all in the magnets Fe and FeSn, at 1.7 and 2.6 times the measured."}, "notes": ["BoltzTraP2 interpolated the bands from 3807 irreducible k-points. The sums over the Fermi surface are at 300 K, without spin–orbit coupling. The plasma frequency is Drude's, unscreened. All electrons are taken to have one mean free path λ, which isn't calculated. Correlations that make electrons heavier are left out."], "values": {"plasma_frequency_eV": 2.34, "rms_fermi_velocity_1e5_m_per_s": 3.95, "resistivity_times_mean_free_path_1e-16_ohm_m2": 37.7, "lowest_plasma_frequency_eV": 2.08, "highest_plasma_frequency_eV": 2.58, "resistivity_times_mean_free_path_along_best_axis_1e-16_ohm_m2": 31.6, "resistivity_times_mean_free_path_along_worst_axis_1e-16_ohm_m2": 45.9}, "structure": {"cell": {"a": 9.036, "b": 13.647, "c": 6.143, "beta": 109.87}, "sites": [["Ca", "8f", 0.1112, 0.1656, 0.0564], ["Ca", "8f", 0.2133, 0.4271, 0.3616], ["Rh", "4e", 0, 0.0016, 0.25], ["In", "4e", 0, 0.633, 0.25]], "relaxed_in": "r²SCAN", "starting_structure": "a calculated one from the Alexandria database"}, "ground_state": {"method": "r²SCAN", "program": "dft", "energy_above_hull_meV_per_atom": 0, "magnetic_order": "none"}, "notes_on_the_results": {"notes": ["The plasma frequency is 2.58 eV at 8° from c, 2.32 along b and 2.08 at 8° from the normal to the bc plane, with a root mean square of 2.34. On their own k-mesh, these sums have 0.40 states per eV and atom at the Fermi level.", "The resistivity times λ is 31.6 × 10⁻¹⁶ Ω m² at 12° from c, 38.4 along b and 45.9 at 12° from the normal to the bc plane, with a harmonic mean of 37.7."]}, "run_times": {"this_property": ["r²SCAN single point with band energies, 11 runs (12 atoms, 135 k-points): from 16 s (bands at 63 k-points) to 73 s (bands at 1,269 k-points) on 16 vCPUs (AMD EPYC), summing to 7.2 min.", "BoltzTraP2, band interpolation and Boltzmann transport, 4 runs (12 atoms, 7 bands): from 2 s (63 irreducible k-points) to 7 s (1,297 irreducible k-points) on 4 vCPUs (AMD EPYC), summing to 14 s.", "BoltzTraP2, band interpolation and Boltzmann transport (12 atoms, 7 bands, 3,807 irreducible k-points): 34 s on 32 vCPUs (Intel Xeon).", "Together these used 2.2 vCPU-hours."]}}